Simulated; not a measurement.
{"series": "Core levels after a step on amorphous SiO₂ with 4.1 OH per nm²: first TiL₄ binds at O–H and loses L as HL; and in this step the grafted group loses L as HL to another O–H", "what_changes": "the ligand L", "about": "These values are gathered from the members' own records, and the series may have further members that aren't given here. A pair of members is compared in the methods that have both. The methods disagree on it if two put it in opposite orders, each by more than any stated margin, and it's otherwise too close to tell if one is within that margin. Signs are counted likewise. A percentage is null where the mean size is within the margin. Agreement between methods doesn't show that they're right.", "quantities": [{"quantity": "Ti 2p3/2 binding energy from the clean face's vacuum level, in eV", "methods_and_checks": ["Plane-wave PAW DFT in VASP 6.6.1, as the difference of total energies with and without a core hole, corrected on a surface for the hole's periodic images. Each functional takes the same structure, which r²SCAN+rVV10 in our DFT code relaxed, mostly from a learned potential's proposal. Each element's binding energies are tied to one measured line, so the functionals' agreement on their size shows little, and it's their changes between members that test them. The runs have a frozen core, and on our test molecules r²SCAN's 2p shifts of Al, Si, P and S were on average 6 to 7% larger than all-electron PySCF's, by up to 0.6 eV, and some metals' were off by as large a share or more. A small shift whose initial- and final-state parts nearly cancel can be off by a larger one. A member with unlike atoms of an element gives the sort that its note names. Unless the quantity names an element, that atom can be of another element from one member to the next, as the one that binds comes first. Outside metals each face has its own zero, its vacuum level, so a change of binding energy between faces includes that of their potentials, and spectra wouldn't show it as it stands. Members can differ in their site and coverage, and their own records have the known errors."], "members": [{"member": "Br", "note": "2p3/2 of Ti in Br2Ti, bonded to 2 Br, and to 2 O of the surface; its sort is unchecked against measurements", "r²SCAN": 463.75, "HSE06": 463.83, "PBEsol": 463.31}, {"member": "I", "note": "", "r²SCAN": 463.37, "HSE06": 463.43, "PBEsol": 462.97}], "agreement": {"margin": 0.1, "all methods": {"on_each_member's_sign": {"agree": 2, "disagree": 0}, "on_each_pair's_order": {"agree": 1, "disagree": 0}}, "HSE06 against r²SCAN": {"on_each_member's_sign": {"agree": 2, "disagree": 0}, "on_each_pair's_order": {"agree": 1, "disagree": 0}, "mean_difference": 0.07, "mean_absolute_difference_as_percent_of_the_mean_size": 0.0, "mean_absolute_difference_in_changes_between_members_as_percent_of_their_mean_size": 5.3}, "PBEsol against r²SCAN": {"on_each_member's_sign": {"agree": 2, "disagree": 0}, "on_each_pair's_order": {"agree": 1, "disagree": 0}, "mean_difference": -0.42, "mean_absolute_difference_as_percent_of_the_mean_size": 0.1, "mean_absolute_difference_in_changes_between_members_as_percent_of_their_mean_size": 10.5}}}, {"quantity": "shift from the substrate's own line, of a surface atom that the species has changed, in eV", "methods_and_checks": ["Plane-wave PAW DFT in VASP 6.6.1, as the difference of total energies with and without a core hole, corrected on a surface for the hole's periodic images. Each functional takes the same structure, which r²SCAN+rVV10 in our DFT code relaxed, mostly from a learned potential's proposal. Each element's binding energies are tied to one measured line, so the functionals' agreement on their size shows little, and it's their changes between members that test them. The runs have a frozen core, and on our test molecules r²SCAN's 2p shifts of Al, Si, P and S were on average 6 to 7% larger than all-electron PySCF's, by up to 0.6 eV, and some metals' were off by as large a share or more. A small shift whose initial- and final-state parts nearly cancel can be off by a larger one. A member with unlike atoms of an element gives the sort that its note names. Unless the quantity names an element, that atom can be of another element from one member to the next, as the one that binds comes first. Outside metals each face has its own zero, its vacuum level, so a change of binding energy between faces includes that of their potentials, and spectra wouldn't show it as it stands. Members can differ in their site and coverage, and their own records have the known errors."], "members": [{"member": "Br", "note": "1s of surface O bonded to Si, and to Ti of the species; its sort is unchecked against measurements", "r²SCAN": -0.85, "HSE06": -0.81, "PBEsol": -0.81}, {"member": "I", "note": "1s of surface O bonded to Si, and to Ti of the species; its sort is unchecked against measurements", "r²SCAN": -0.9, "HSE06": -0.84, "PBEsol": -0.85}], "agreement": {"margin": 0.1, "all methods": {"on_each_member's_sign": {"agree": 2, "disagree": 0}, "on_each_pair's_order": {"agree": 0, "disagree": 0, "too_close_to_tell": 1}}, "HSE06 against r²SCAN": {"on_each_member's_sign": {"agree": 2, "disagree": 0}, "on_each_pair's_order": {"agree": 0, "disagree": 0, "too_close_to_tell": 1}, "mean_difference": 0.05, "mean_absolute_difference_as_percent_of_the_mean_size": 5.7, "mean_absolute_difference_in_changes_between_members_as_percent_of_their_mean_size": null}, "PBEsol against r²SCAN": {"on_each_member's_sign": {"agree": 2, "disagree": 0}, "on_each_pair's_order": {"agree": 0, "disagree": 0, "too_close_to_tell": 1}, "mean_difference": 0.045, "mean_absolute_difference_as_percent_of_the_mean_size": 5.1, "mean_absolute_difference_in_changes_between_members_as_percent_of_their_mean_size": null}}}]}